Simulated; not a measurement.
{"formula": "ZnNiP2O7", "space_group": "P2_1/c", "property": "electronic permittivity and Born charges", "method": {"name": "HSE06 perturbation theory, with the ions held, on the structure from r²SCAN+U (U = 2.4 eV on Ni), in its magnetic order", "program": "dft", "known_error": "In our tests of HSE06 on 15 magnetic insulators, beside four in which it gave no value or didn't finish, the electronic permittivity was typically 6% from the measured one, and no crystal's mean error was much over 10%, except in two compounds of Eu, whose values were 20 and 51% too high."}, "notes": ["The indices and the reflectance, at normal incidence, hold well below the gap and above the vibrations, and the polarisability is by Clausius and Mossotti's relation. A single permittivity is a mean over directions, and the single index and the reflectance follow from the mean electronic permittivity. The principal indices are listed lowest first, and the birefringence is their spread.", "Tensors have x along a and y in the plane of a and b, and a Born tensor is that of the atom at its site's listed position, with a row for each direction of the field. An element's sites are numbered in the structure's order.", "The structure's stability wasn't tested in HSE06.", "The remaining notes are on the crystal's structure and ground state.", "In our tests on oxides of divalent Mn or Ni, the gap in r²SCAN with a U was mostly too narrow, by up to 1.8 eV.", "r²SCAN+U can choose the wrong magnetic order, or give one to a crystal that really has none."], "structure": {"cell": {"a": 6.955, "b": 8.29, "c": 9.008, "beta": 113.64}, "sites": [["Zn", "4e", 0.1956, 0.0559, 0.3187], ["Ni", "4e", 0.2709, 0.075, 0.8911], ["P", "4e", 0.0291, 0.726, 0.9676], ["P", "4e", 0.4403, 0.7297, 0.2589], ["O", "4e", 0.0225, 0.0905, 0.6573], ["O", "4e", 0.0552, 0.6106, 0.4], ["O", "4e", 0.1276, 0.2347, 0.4525], ["O", "4e", 0.2466, 0.6689, 0.1009], ["O", "4e", 0.3812, 0.2392, 0.2989], ["O", "4e", 0.3894, 0.613, 0.8164], ["O", "4e", 0.4786, 0.5921, 0.3802]], "relaxed_in": "r²SCAN+U (U = 2.4 eV on Ni)", "starting_structure": "a calculated one from the Materials Project"}, "values": {"electronic_permittivity": 2.96, "refractive_index": 1.72, "principal_refractive_indices": [1.706, 1.727, 1.731], "birefringence": 0.025, "reflectance_below_the_gap": 0.07, "electronic_polarisability_Å3_per_formula_unit": 11.2, "electronic_permittivity_tensor": [[3.0, 0, 0], [0, 2.98, 0], [0, 0, 2.91]], "born_charges_e": [{"site": "Zn", "mean": 2.39, "tensor": [[2.51, 0.01, -0.13], [-0.03, 2.65, -0.06], [-0.17, 0.02, 2.0]]}, {"site": "Ni", "mean": 2.31, "tensor": [[2.32, 0.01, 0.13], [-0.04, 2.37, -0.06], [0.11, 0.01, 2.24]]}, {"site": "P1", "mean": 3.85, "tensor": [[3.83, -0.16, -0.05], [0.1, 3.66, 0.06], [-0.01, -0.19, 4.05]]}, {"site": "P2", "mean": 3.85, "tensor": [[4.04, 0.02, 0.08], [-0.12, 3.59, -0.26], [0.15, -0.11, 3.91]]}, {"site": "O1", "mean": -1.77, "tensor": [[-1.37, -0.25, -0.02], [-0.25, -1.94, 0.61], [0.02, 0.67, -2.0]]}, {"site": "O2", "mean": -1.75, "tensor": [[-1.45, 0.46, 0.02], [0.46, -2.2, -0.49], [0.02, -0.58, -1.61]]}, {"site": "O3", "mean": -1.78, "tensor": [[-2.33, -0.15, 0.66], [-0.11, -1.47, -0.06], [0.67, -0.07, -1.53]]}, {"site": "O4", "mean": -1.91, "tensor": [[-1.93, 0.01, -1.25], [0.03, -1.09, -0.01], [-1.21, -0.03, -2.71]]}, {"site": "O5", "mean": -1.8, "tensor": [[-2.67, 0.02, 0.47], [0.08, -1.45, -0.18], [0.31, -0.16, -1.27]]}, {"site": "O6", "mean": -1.64, "tensor": [[-1.55, -0.59, 0.15], [-0.6, -2.19, 0.23], [0.14, 0.28, -1.18]]}, {"site": "O7", "mean": -1.74, "tensor": [[-1.39, -0.31, -0.05], [-0.32, -1.92, 0.65], [-0.04, 0.74, -1.91]]}]}, "ground_state": {"method": "r²SCAN+U", "program": "dft", "energy_above_hull_meV_per_atom": 0, "magnetic_order": "antiferromagnetic"}, "run_times": {"this_property": ["HSE06 single point (88 atoms, 4 k-points, spin-polarised): 90 s on 16 vCPUs (Intel Xeon).", "HSE06 DFPT permittivity and Born charges with their ground state (88 atoms, 4 k-points, further k-points of its own for the field's response, spin-polarised): 29 min on 32 vCPUs (Intel Xeon).", "Together these used 16 vCPU-hours."]}}